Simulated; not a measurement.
{"formula": "Mg2Pd8Te", "space_group": "Immm", "property": "relaxed structure and formation energy", "method": {"name": "r²SCAN", "program": "dft", "known_error": "On alloys and other crystals with few anions or none in our tests, it missed measured formation enthalpies by 0.05 eV per atom and volumes by 1.5% on average. Its competing phases and elements may have used any of our builds. Put on one zero, their energies agreed within 0.13 meV per atom in nine of ten, but about one magnetic run in fifty ended in another state."}, "notes": ["A learned potential took the relaxation's first steps, and DFT finished it. No distortion of lower symmetry was looked for, except any that an order of spins or orbitals brings, so the crystal may be unstable against one.", "The values with spin–orbit coupling rest on a further run, with no atom moved. All the others leave it out.", "The hull is built from a list of measured and predicted phases of these elements, in the same method. Most of those were relaxed by a learned potential and then loosely by DFT, which in a few left the potential's cell as it was.", "In our tests the cohesive energies of 22 transition metals missed by 0.4 eV per atom on average, and a compound carries its elements' errors in proportion.", "The states at the Fermi level are averaged over about 0.1 eV.", "A label such as Pd1 counts that element's sites, in the structure's order.", "The formation energy is relative to hcp Mg, fcc Pd (ferromagnetic in r²SCAN, unlike the real metal; the moments lower that metal by about 10 meV per Pd atom) and trigonal Te.", "Our list of phases has no other structure of this formula, so none was compared."], "values": {"formation_energy_eV_per_atom": -0.404, "energy_above_hull_meV_per_atom": 63, "cohesive_energy_eV_per_atom": 3.9, "band_gap_eV": 0.0, "states_at_fermi_level_per_eV_per_atom": 0.32, "unenhanced_sommerfeld_coefficient_mJ_per_K2_per_mol_of_atoms": 0.76, "density_g_per_cm3": 9.45, "volume_Å3_per_atom": 16.41, "magnetic_order": "none", "formation_energy_with_spin_orbit_eV_per_atom": -0.397, "band_gap_with_spin_orbit_eV": 0.0, "states_at_fermi_level_with_spin_orbit_per_eV_per_atom": 0.33, "dimensions_of_bonding": 3, "is_polar": false, "nearest_neighbours_Å": {"Pd–Te": 2.54, "Mg–Pd": 2.7, "Pd–Pd": 2.72}, "neighbours": {"Mg": "12 Pd at 2.70 to 2.94 Å [anticuboctahedron]", "Pd1": "2 Te at 2.72 Å, 8 Pd at 2.75 to 3.05 Å and 2 Mg at 2.94 Å", "Pd2": "8 Pd (2 at 2.74, 4 at 2.77 and 2 at 2.92 Å) and 4 Mg (2 at 2.88 and 2 at 2.90 Å) [anticuboctahedron]", "Pd3": "1 Te at 2.54 Å, 3 Mg (2 at 2.70 and 1 at 2.74 Å) and 7 Pd at 2.72 to 3.05 Å", "Te": "8 Pd (4 at 2.54 and 4 at 2.72 Å) [TePd₈ cube]"}, "lowest_mixture_of_other_formulas": [{"formula": "MgPd5Te", "space_group": "P4/mmm", "share_of_atoms": 0.636, "formation_energy_eV_per_atom": -0.465, "structure_is_from": "OQMD"}, {"formula": "MgPd3", "space_group": "I4/mmm", "share_of_atoms": 0.364, "formation_energy_eV_per_atom": -0.471, "structure_is_from": "the Materials Project"}], "energy_above_that_mixture_meV_per_atom": 63}, "structure": {"cell": {"a": 4.531, "b": 5.763, "c": 13.827}, "sites": [["Mg", "4i", 0, 0, 0.1875], ["Pd", "4g", 0, 0.239, 0], ["Pd", "4j", 0.5, 0, 0.319], ["Pd", "8l", 0, 0.2638, 0.3527], ["Te", "2c", 0.5, 0.5, 0]], "relaxed_in": "r²SCAN", "before_relaxation": {"source": "a calculated one from the Alexandria database", "space_group": "Immm", "cell": {"a": 4.574, "b": 5.822, "c": 13.909}, "sites": [["Mg", "4i", 0, 0, 0.1867], ["Pd", "4g", 0, 0.2393, 0], ["Pd", "4j", 0.5, 0, 0.3198], ["Pd", "8l", 0, 0.2633, 0.3525], ["Te", "2c", 0.5, 0.5, 0]]}}, "notes_on_the_results": {"notes": ["No lower state came from starting with parallel spins."]}, "run_times": {"relaxation_and_ground_state": ["The learned potential PET-MAD, first guess at the structure, which DFT may not use (11 atoms): 17 s on 4 vCPUs (AMD EPYC).", "r²SCAN single point, 5 runs (11 atoms): from 13 s (200 k-points, light settings) to 31 s (480 k-points) on 4 vCPUs (Intel Xeon), summing to 1.7 min.", "r²SCAN relaxation (11 atoms, 240 k-points, 5 steps): 16 s on 16 vCPUs (Intel Xeon).", "r²SCAN single point with band energies (11 atoms, 240 k-points, bands at 220 k-points): 27 s on 16 vCPUs (Intel Xeon).", "r²SCAN single point with density of states (11 atoms, 135 k-points, 1,080-point k-mesh for the density of states): 13 s on 16 vCPUs (Intel Xeon).", "r²SCAN+SOC single point with density of states (11 atoms, 135 k-points, 1,080-point k-mesh for the density of states): 49 s on 16 vCPUs (Intel Xeon).", "Together these used 36 vCPU-minutes."]}}